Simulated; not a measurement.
{"formula": "Zr2NbSn", "space_group": "P4/mmm", "property": "relaxed structure and formation energy", "method": {"name": "r²SCAN", "program": "dft", "known_error": "On alloys and other crystals with few anions or none in our tests, it missed measured formation enthalpies by 0.05 eV per atom and volumes by 1.5% on average. Its competing phases and elements may have used any of our builds. Put on one zero, their energies agreed within 0.13 meV per atom in nine of ten, but about one magnetic run in fifty ended in another state."}, "notes": ["A learned potential took the relaxation's first steps, and DFT finished it. No distortion of lower symmetry was looked for, except any that an order of spins or orbitals brings, so the crystal may be unstable against one.", "The values with spin–orbit coupling rest on a further run, with no atom moved. All the others leave it out.", "The hull is built from a list of measured and predicted phases of these elements, in the same method. Most of those were relaxed by a learned potential and then loosely by DFT, which in a few left the potential's cell as it was.", "In our tests the cohesive energies of 22 transition metals missed by 0.4 eV per atom on average, and a compound carries its elements' errors in proportion.", "The states at the Fermi level are averaged over about 0.1 eV.", "The formation energy is relative to ω-Zr (lower in r²SCAN than its usual form), bcc Nb and grey Sn.", "Our list of phases has no other structure of this formula, so none was compared.", "r²SCAN puts grey tin, the reference for Sn, about 0.1 eV per atom too far below white tin, the metal (against the real difference in Mehl et al., arXiv:2010.07168). So a metal's formation energy can be about 0.1 eV too high for each Sn atom, as our fit to measured intermetallics also finds, with a wide scatter. That changes its energy above the hull only where elemental Sn is a competing phase."], "structure": {"cell": {"a": 3.639, "c": 6.404}, "sites": [["Zr", "2g", 0, 0, 0.2414], ["Nb", "1c", 0.5, 0.5, 0], ["Sn", "1d", 0.5, 0.5, 0.5]], "relaxed_in": "r²SCAN", "before_relaxation": {"source": "a calculated one from the Alexandria database", "space_group": "P4/mmm", "cell": {"a": 3.641, "c": 6.433}, "sites": [["Zr", "2g", 0, 0, 0.2411], ["Nb", "1c", 0.5, 0.5, 0], ["Sn", "1d", 0.5, 0.5, 0.5]]}}, "values": {"formation_energy_eV_per_atom": -0.332, "energy_above_hull_meV_per_atom": 90, "cohesive_energy_eV_per_atom": 5.6, "band_gap_eV": 0.0, "states_at_fermi_level_per_eV_per_atom": 0.65, "unenhanced_sommerfeld_coefficient_mJ_per_K2_per_mol_of_atoms": 1.53, "density_g_per_cm3": 7.72, "volume_Å3_per_atom": 21.2, "magnetic_order": "none", "formation_energy_with_spin_orbit_eV_per_atom": -0.333, "band_gap_with_spin_orbit_eV": 0.0, "states_at_fermi_level_with_spin_orbit_per_eV_per_atom": 0.65, "dimensions_of_bonding": 3, "is_polar": false, "nearest_neighbours_Å": {"Zr–Nb": 3.0, "Zr–Sn": 3.06}, "neighbours": {"Zr": "4 Nb at 3.00 Å, 4 Sn at 3.06 Å and 6 Zr (1 at 3.09, 1 at 3.31 and 4 at 3.64 Å)", "Nb": "8 Zr at 3.00 Å and 2 Sn at 3.20 Å", "Sn": "8 Zr at 3.06 Å and 2 Nb at 3.20 Å"}, "shortest_distances_of_other_pairs_Å": {"Nb–Nb": 3.64, "Sn–Sn": 3.64}, "lowest_mixture_of_other_formulas": [{"formula": "Zr5Sn3", "space_group": "P6_3/mcm", "share_of_atoms": 0.667, "formation_energy_eV_per_atom": -0.633, "structure_is_from": "the Materials Project"}, {"formula": "Nb", "share_of_atoms": 0.25}, {"formula": "Zr", "share_of_atoms": 0.083}], "energy_above_that_mixture_meV_per_atom": 90}, "notes_on_the_results": {"notes": ["No lower state came from starting with parallel or opposed spins."]}, "run_times": {"relaxation_and_ground_state": ["The learned potential PET-MAD, first guess at the structure, which DFT may not use (4 atoms): 10 s on 4 vCPUs (Intel Xeon).", "r²SCAN single point, 12 runs: from 4 s (4 atoms, 400 k-points, light settings) to 15 s (8 atoms, 250 k-points, spin-polarised, light settings) on 4 vCPUs, summing to 91 s.", "r²SCAN relaxation (4 atoms, 392 k-points, 5 steps): 8 s on 4 vCPUs (Intel Xeon).", "r²SCAN relaxation (4 atoms, 2,366 k-points, 5 steps): 8 s on 16 vCPUs (AMD EPYC).", "r²SCAN single point with band energies (4 atoms, 512 k-points, bands at 233 k-points): 10 s on 4 vCPUs (Intel Xeon).", "r²SCAN single point with density of states (4 atoms, 1,728 k-points): 17 s on 4 vCPUs (Intel Xeon).", "r²SCAN+SOC single point with density of states (4 atoms, 1,728 k-points): 15 s on 16 vCPUs (AMD EPYC).", "Together these used 15 vCPU-minutes."]}}